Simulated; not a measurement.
{"formula": "Ca2SiO3Cl2", "space_group": "I4/m", "property": "refractive index and optical absorption", "method": {"name": "r²SCAN by independent particles, moved to HSE06's gap, without excitons, local fields, phonons or spin–orbit coupling", "program": "dft", "known_error": "In our tests on 54 crystals with direct gaps over 1.2 eV, it missed the refractive index measured below the gap by 3% on average, while Abbe numbers were about a quarter too high, and absorption near the edge was often only half the measured."}, "notes": ["The onsets share the error of HSE06's gap. In our tests on 19 crystals other than halides to which it gave over 6 eV, HSE06 missed the measured gap, mostly an edge of absorption, by 0.65 eV on average, and was usually too narrow.", "The remaining notes are on the crystal's structure and ground state.", "A measured crystal that otherwise matches it is reported with a distortion to a lower symmetry, which the calculated one lacks.", "The gap in r²SCAN is typically 20 to 30% too narrow, by our tests."], "values": {"refractive_index_at_long_wavelengths": 1.72, "electronic_permittivity": 2.95, "refractive_index_at_589_nm": 1.74, "refractive_index_at_589_nm_by_polarisation": {"across c": 1.74, "along c": 1.73}, "birefringence_at_long_wavelengths": 0.015, "birefringence_at_589_nm": 0.016, "abbe_number": 52, "onset_of_direct_absorption_at_1_per_μm_eV": 6.98, "onset_above_band_gap_eV": 0.29, "onset_of_direct_absorption_at_10_per_μm_eV": 7.45, "direct_absorption_at_589_nm_per_μm": 0, "efficiency_of_an_ideal_solar_cell_0.5_μm_thick_by_direct_absorption_percent": 0.0}, "structure": {"cell": {"a": 10.701, "c": 9.355}, "sites": [["Ca", "16i", 0.0805, 0.2522, 0.2349], ["Si", "8h", 0.312, 0.3969, 0], ["O", "8h", 0.3274, 0.5502, 0], ["O", "16i", 0.1369, 0.7501, 0.3491], ["Cl", "4d", 0, 0.5, 0.25], ["Cl", "4e", 0, 0, 0.2126], ["Cl", "8h", 0.0803, 0.7423, 0]], "relaxed_in": "r²SCAN", "starting_structure": "a measured one from the Crystallography Open Database"}, "ground_state": {"method": "r²SCAN", "program": "dft", "energy_above_hull_meV_per_atom": 0, "magnetic_order": "none"}, "notes_on_the_results": {"notes": ["Every transition is moved up by 0.76 eV, which makes the least direct gap 6.84 eV, as in HSE06. The band gap in HSE06 is 6.69 eV, and without phonons nothing is absorbed between the two.", "The transition across r²SCAN's least direct gap, at Γ, is forbidden or nearly so: its Kane energy 2|p|²/m is under 0.01 eV. The first transition at that point whose mean Kane energy is 1 eV or more lies 0.09 eV higher.", "The polarisations' onsets lie close together: their spread, from where one reaches 1 per μm to where all do, is 0.06 eV.", "Up to 14 eV, the mean ε₂, smoothed, has a peak of 4.8 at 9.1 eV.", "The remaining notes are on the crystal's structure and ground state.", "The crystal's relaxation began in space group I4 with 32 atoms in the primitive cell, and ended within 0.03 Å of the higher symmetry of space group I4/m."]}, "run_times": {"this_property": ["HSE06 single point with band energies (32 atoms, 16 k-points, bands at 2 k-points): 88 s on 16 vCPUs (AMD EPYC).", "r²SCAN single point with independent-particle optics, 2 runs (32 atoms, 32 k-points): 64 s (1 k-point for the optics, 112 empty bands) and 17 min (156 empty bands) on 4 vCPUs (AMD EPYC).", "Together these used 95 vCPU-minutes."]}}